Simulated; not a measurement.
{"formula": "Ag5Zn6Al", "space_group": "C2/m", "property": "plasma frequency and Fermi velocity", "method": {"name": "r²SCAN", "program": "The DFT code and BoltzTraP2 26.3.1", "known_error": "In our tests on 28 metals, its plasma frequencies missed the measured ones by 13% in the median and were mostly too high, most of all in the magnets Fe and FeSn, at 1.7 and 2.6 times the measured."}, "notes": ["BoltzTraP2 interpolated the bands from 6852 irreducible k-points. The sums over the Fermi surface are at 300 K, without spin–orbit coupling. The plasma frequency is Drude's, unscreened. All electrons are taken to have one mean free path λ, which isn't calculated. Correlations that make electrons heavier are left out."], "values": {"plasma_frequency_eV": 7.56, "rms_fermi_velocity_1e5_m_per_s": 11.7, "resistivity_times_mean_free_path_1e-16_ohm_m2": 10.5, "lowest_plasma_frequency_eV": 7.46, "highest_plasma_frequency_eV": 7.62, "resistivity_times_mean_free_path_along_best_axis_1e-16_ohm_m2": 10.2, "resistivity_times_mean_free_path_along_worst_axis_1e-16_ohm_m2": 10.8}, "structure": {"cell": {"a": 9.125, "b": 8.486, "c": 4.895, "beta": 100.45}, "sites": [["Ag", "2a", 0, 0, 0], ["Ag", "4g", 0, 0.338, 0], ["Ag", "4h", 0, 0.1728, 0.5], ["Zn", "4i", 0.2471, 0, 0.7347], ["Zn", "8j", 0.2501, 0.3355, 0.7549], ["Al", "2d", 0, 0.5, 0.5]], "relaxed_in": "r²SCAN", "starting_structure": "a calculated one from the Alexandria database"}, "ground_state": {"method": "r²SCAN", "program": "dft", "energy_above_hull_meV_per_atom": 42, "magnetic_order": "none"}, "notes_on_the_results": {"notes": ["The plasma frequency is 7.62 eV at 3° from a, 7.60 along b and 7.46 at 3° from the normal to the ab plane, with a root mean square of 7.56. On their own k-mesh, these sums have 0.25 states per eV and atom at the Fermi level.", "The resistivity times λ is 10.2 × 10⁻¹⁶ Ω m² along b, 10.6 at 21° from [10−1] and 10.8 at 13° from [101], with a harmonic mean of 10.5."]}, "run_times": {"this_property": ["r²SCAN single point with band energies, 18 runs (12 atoms, 256 k-points): from 17 s (bands at 115 k-points) to 83 s (bands at 856 k-points) on 16 vCPUs, summing to 8.6 min.", "BoltzTraP2, band interpolation and Boltzmann transport, 4 runs (12 atoms): from 12 s (6 bands, 115 irreducible k-points) to 38 s (7 bands, 2,399 irreducible k-points) on 4 vCPUs, summing to 79 s.", "BoltzTraP2, band interpolation and Boltzmann transport (12 atoms, 7 bands, 6,852 irreducible k-points): 3.1 min on 32 vCPUs (AMD EPYC).", "Together these used 4.0 vCPU-hours."]}}